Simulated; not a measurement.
{"material": "amorphous Ga₂Sn₂O₇ on 4H-SiC", "family": "amorphous insulators on GaN and silicon carbide", "design": {"channel": "4H-SiC", "host": "Sn", "guest": "Ga", "share": 0.5, "nitrogen": 0}, "what": "one periodic stack of amorphous Ga₂Sn₂O₇ and 4H-SiC(0001), with two interfaces", "formula": "Ga20Sn20C120H24O82Si120", "method": "Quenched from the melt with the learned potential PET-MAD, and partly relaxed in r²SCAN with the channel's inner planes held. The barriers use this stack's line-up, HSE06 edges for the channel, and dielectric-dependent PBE0 edges for the vibrating glass. The channel is two mirrored halves, whose backs are capped with hydrogen and face each other across a gap.", "check_against_measurements": {"summary": "Barriers for holes were compared with 18 photoemission values from three groups, mostly of simple oxides on GaN. A change of insulator within one group's values was 0.63 eV off, against 1.03 eV for predicting no change, but among the metal oxides alone it was hardly better than predicting no change. Barriers for electrons failed the same check (1.6 eV off, no better than no change), and oxynitrides, the interface's own dipole and the other properties are unchecked.", "properties": {"barrier for holes": {"bar": "missed, with an error in a change of 0.63 eV, where 0.5 was allowed and predicting no change gives 1.03", "least_change_taken_as_resolved": "0.65 eV"}}, "failed": {"barrier for electrons": "an error in a change of 1.63 eV, against a bar of 0.50 and 1.60 for predicting no change"}}, "known_limit": "Against 12 measured cases on GaN and SiC, ten of this method's conduction edges were within about 0.8 eV, as often high as low. MgO's was about 3 eV too low, and that of an oxide of Al and Ti 1.5 eV too high. So a change in the barrier for electrons between insulators was no better than predicting none.", "caveats": ["By our own rule, a cell is partly crystallised if its cations' strongest Bragg peak is over half a perfect crystal's. Glassy ones have 0.15 to 0.4 of it, and some lie between.", "The hybrid's gaps of these glasses can miss those of real films by about 2 eV either way. Silica's is 9.9 eV against a measured 8.9 (Afanas'ev and Stesmans, 2000), and MgO's barriers on GaN are 2.3 eV for holes and 0.1 for electrons, against a measured 1.2 and 2.8 (Supardan and colleagues, 2019)."], "quench_ps": 13.8, "partly_crystallised": false, "strongest_bragg_peak_of_the_cations": 0.239, "barriers_ev": {"electrons": -1.839, "holes": 2.079}, "r2scan_gap_at_one_k_point_ev": 0.027, "largest_force_left_ev_angstrom": 0.076, "structure_from_learned_potential": {"lattice_angstrom": [[9.228, 5.328, 0.0], [-9.228, 5.328, 0.0], [0.0, 0.0, 45.652]], "sites_fractional": [["Si", 0.0014, 0.5089, 0.6003], ["Si", 0.1682, 0.8406, 0.5996], ["Si", 0.0003, 0.0089, 0.6019], ["Si", 0.167, 0.3382, 0.6004], ["Si", 0.3333, 0.6706, 0.6004], ["Si", 0.3315, 0.171, 0.5999], ["Si", 0.5008, 0.5086, 0.6025], ["Si", 0.6671, 0.838, 0.6014], ["Si", 0.499, 0.0078, 0.6001], ["Si", 0.6691, 0.3392, 0.6007], ["Si", 0.8303, 0.6727, 0.6006], ["Si", 0.8305, 0.1726, 0.6024], ["C", 0.1671, 0.6724, 0.5857], ["C", 0.333, 0.0058, 0.5854], ["C", 0.1666, 0.1712, 0.5856], ["C", 0.3346, 0.5047, 0.5864], ["C", 0.5007, 0.8394, 0.587], ["C", 0.5008, 0.3394, 0.5877], ["C", 0.6658, 0.6715, 0.5862], ["C", 0.8328, 0.006, 0.5873], ["C", 0.6664, 0.1723, 0.586], ["C", 0.8337, 0.5065, 0.5864], ["C", 0.9987, 0.8388, 0.5872], ["C", 0.9988, 0.3393, 0.5873], ["Si", 0.1667, 0.6672, 0.5452], ["Si", 0.3333, 0.001, 0.545], ["Si", 0.1664, 0.1671, 0.5453], ["Si", 0.3339, 0.5006, 0.5457], ["Si", 0.5004, 0.8344, 0.5458], ["Si", 0.5, 0.3346, 0.546], ["Si", 0.6663, 0.6674, 0.5455], ["Si", 0.8332, 0.0013, 0.5461], ["Si", 0.6669, 0.1675, 0.5455], ["Si", 0.8334, 0.501, 0.5454], ["Si", 0.9994, 0.8344, 0.5458], ["Si", 0.9994, 0.334, 0.546], ["C", 0.1667, 0.5, 0.5315], ["C", 0.3333, 0.8333, 0.5315], ["C", 0.1667, 1.0, 0.5315], ["C", 0.3333, 0.3333, 0.5315], ["C", 0.5, 0.6667, 0.5315], ["C", 0.5, 0.1667, 0.5315], ["C", 0.6667, 0.5, 0.5315], ["C", 0.8333, 0.8333, 0.5315], ["C", 0.6667, 1.0, 0.5315], ["C", 0.8333, 0.3333, 0.5315], ["C", 0.0, 0.6667, 0.5315], ["C", 0.0, 0.1667, 0.5315], ["Si", 0.1667, 0.5, 0.49], ["Si", 0.3333, 0.8333, 0.49], ["Si", 0.1667, 1.0, 0.49], ["Si", 0.3333, 0.3333, 0.49], ["Si", 0.5, 0.6667, 0.49], ["Si", 0.5, 0.1667, 0.49], ["Si", 0.6667, 0.5, 0.49], ["Si", 0.8333, 0.8333, 0.49], ["Si", 0.6667, 1.0, 0.49], ["Si", 0.8333, 0.3333, 0.49], ["Si", 0.0, 0.6667, 0.49], ["Si", 0.0, 0.1667, 0.49], ["C", 0.1667, 0.6667, 0.4762], ["C", 0.3333, 0.0, 0.4762], ["C", 0.1667, 0.1667, 0.4762], ["C", 0.3333, 0.5, 0.4762], ["C", 0.5, 0.8333, 0.4762], ["C", 0.5, 0.3333, 0.4762], ["C", 0.6667, 0.6667, 0.4762], ["C", 0.8333, 0.0, 0.4762], ["C", 0.6667, 0.1667, 0.4762], ["C", 0.8333, 0.5, 0.4762], ["C", 0.0, 0.8333, 0.4762], ["C", 0.0, 0.3333, 0.4762], ["Si", 0.1667, 0.6667, 0.4348], ["Si", 0.3333, 0.0, 0.4348], ["Si", 0.1667, 0.1667, 0.4348], ["Si", 0.3333, 0.5, 0.4348], ["Si", 0.5, 0.8333, 0.4348], ["Si", 0.5, 0.3333, 0.4348], ["Si", 0.6667, 0.6667, 0.4348], ["Si", 0.8333, 0.0, 0.4348], ["Si", 0.6667, 0.1667, 0.4348], ["Si", 0.8333, 0.5, 0.4348], ["Si", 0.0, 0.8333, 0.4348], ["Si", 0.0, 0.3333, 0.4348], ["C", 1.0, 0.5, 0.4212], ["C", 0.1667, 0.8333, 0.4212], ["C", 0.0, 0.0, 0.4212], ["C", 0.1667, 0.3333, 0.4212], ["C", 0.3333, 0.6667, 0.4212], ["C", 0.3333, 0.1667, 0.4212], ["C", 0.5, 0.5, 0.4212], ["C", 0.6667, 0.8333, 0.4212], ["C", 0.5, 1.0, 0.4212], ["C", 0.6667, 0.3333, 0.4212], ["C", 0.8333, 0.6667, 0.4212], ["C", 0.8333, 0.1667, 0.4212], ["Si", 1.0, 0.5, 0.3797], ["Si", 0.1667, 0.8333, 0.3797], ["Si", 0.0, 0.0, 0.3797], ["Si", 0.1667, 0.3333, 0.3797], ["Si", 0.3333, 0.6667, 0.3797], ["Si", 0.3333, 0.1667, 0.3797], ["Si", 0.5, 0.5, 0.3797], ["Si", 0.6667, 0.8333, 0.3797], ["Si", 0.5, 1.0, 0.3797], ["Si", 0.6667, 0.3333, 0.3797], ["Si", 0.8333, 0.6667, 0.3797], ["Si", 0.8333, 0.1667, 0.3797], ["C", 0.1667, 0.6667, 0.3659], ["C", 0.3333, 0.0, 0.3659], ["C", 0.1667, 0.1667, 0.3659], ["C", 0.3333, 0.5, 0.3659], ["C", 0.5, 0.8333, 0.3659], ["C", 0.5, 0.3333, 0.3659], ["C", 0.6667, 0.6667, 0.3659], ["C", 0.8333, 0.0, 0.3659], ["C", 0.6667, 0.1667, 0.3659], ["C", 0.8333, 0.5, 0.3659], ["C", 0.0, 0.8333, 0.3659], ["C", 0.0, 0.3333, 0.3659], ["H", 0.1667, 0.6667, 0.3424], ["H", 0.3333, 0.0, 0.3424], ["H", 0.1667, 0.1667, 0.3424], ["H", 0.3333, 0.5, 0.3424], ["H", 0.5, 0.8333, 0.3424], ["H", 0.5, 0.3333, 0.3424], ["H", 0.6667, 0.6667, 0.3424], ["H", 0.8333, 0.0, 0.3424], ["H", 0.6667, 0.1667, 0.3424], ["H", 0.8333, 0.5, 0.3424], ["H", 0.0, 0.8333, 0.3424], ["H", 0.0, 0.3333, 0.3424], ["Si", 0.9965, 0.4991, 0.9976], ["Si", 0.1691, 0.8331, 0.9995], ["Si", 0.0061, 0.0014, 0.9989], ["Si", 0.1718, 0.3324, 0.9983], ["Si", 0.3337, 0.664, 0.0], ["Si", 0.3395, 0.1667, 0.0011], ["Si", 0.5058, 0.502, 0.9993], ["Si", 0.6655, 0.8308, 0.0007], ["Si", 0.5036, 0.9999, 0.0003], ["Si", 0.6702, 0.3373, 0.9988], ["Si", 0.8344, 0.67, 0.0007], ["Si", 0.8331, 0.1632, 0.9978], ["C", 0.1658, 0.6644, 0.0132], ["C", 0.3364, 0.9986, 0.0142], ["C", 0.1708, 0.1672, 0.014], ["C", 0.3357, 0.499, 0.0133], ["C", 0.5001, 0.8325, 0.0145], ["C", 0.5035, 0.3346, 0.014], ["C", 0.6676, 0.6678, 0.015], ["C", 0.8358, 0.9991, 0.0129], ["C", 0.6695, 0.1678, 0.013], ["C", 0.8347, 0.502, 0.014], ["C", 0.0044, 0.8354, 0.0137], ["C", 0.0013, 0.3319, 0.0115], ["Si", 0.1658, 0.6659, 0.0544], ["Si", 0.3338, 0.9995, 0.0551], ["Si", 0.1672, 0.1669, 0.0548], ["Si", 0.3336, 0.4995, 0.0545], ["Si", 0.4999, 0.8331, 0.0552], ["Si", 0.501, 0.3339, 0.0549], ["Si", 0.6665, 0.6667, 0.0553], ["Si", 0.834, 0.0001, 0.0544], ["Si", 0.6675, 0.1672, 0.0544], ["Si", 0.8336, 0.5002, 0.0547], ["Si", 0.001, 0.8339, 0.0548], ["Si", 0.0001, 0.333, 0.0537], ["C", 0.1667, 0.5, 0.0688], ["C", 0.3333, 0.8333, 0.0688], ["C", 0.1667, 1.0, 0.0688], ["C", 0.3333, 0.3333, 0.0688], ["C", 0.5, 0.6667, 0.0688], ["C", 0.5, 0.1667, 0.0688], ["C", 0.6667, 0.5, 0.0688], ["C", 0.8333, 0.8333, 0.0688], ["C", 0.6667, 1.0, 0.0688], ["C", 0.8333, 0.3333, 0.0688], ["C", 0.0, 0.6667, 0.0688], ["C", 0.0, 0.1667, 0.0688], ["Si", 0.1667, 0.5, 0.1103], ["Si", 0.3333, 0.8333, 0.1103], ["Si", 0.1667, 1.0, 0.1103], ["Si", 0.3333, 0.3333, 0.1103], ["Si", 0.5, 0.6667, 0.1103], ["Si", 0.5, 0.1667, 0.1103], ["Si", 0.6667, 0.5, 0.1103], ["Si", 0.8333, 0.8333, 0.1103], ["Si", 0.6667, 1.0, 0.1103], ["Si", 0.8333, 0.3333, 0.1103], ["Si", 0.0, 0.6667, 0.1103], ["Si", 0.0, 0.1667, 0.1103], ["C", 0.1667, 0.6667, 0.1241], ["C", 0.3333, 0.0, 0.1241], ["C", 0.1667, 0.1667, 0.1241], ["C", 0.3333, 0.5, 0.1241], ["C", 0.5, 0.8333, 0.1241], ["C", 0.5, 0.3333, 0.1241], ["C", 0.6667, 0.6667, 0.1241], ["C", 0.8333, 0.0, 0.1241], ["C", 0.6667, 0.1667, 0.1241], ["C", 0.8333, 0.5, 0.1241], ["C", 0.0, 0.8333, 0.1241], ["C", 0.0, 0.3333, 0.1241], ["Si", 0.1667, 0.6667, 0.1655], ["Si", 0.3333, 0.0, 0.1655], ["Si", 0.1667, 0.1667, 0.1655], ["Si", 0.3333, 0.5, 0.1655], ["Si", 0.5, 0.8333, 0.1655], ["Si", 0.5, 0.3333, 0.1655], ["Si", 0.6667, 0.6667, 0.1655], ["Si", 0.8333, 0.0, 0.1655], ["Si", 0.6667, 0.1667, 0.1655], ["Si", 0.8333, 0.5, 0.1655], ["Si", 0.0, 0.8333, 0.1655], ["Si", 0.0, 0.3333, 0.1655], ["C", 1.0, 0.5, 0.1791], ["C", 0.1667, 0.8333, 0.1791], ["C", 0.0, 0.0, 0.1791], ["C", 0.1667, 0.3333, 0.1791], ["C", 0.3333, 0.6667, 0.1791], ["C", 0.3333, 0.1667, 0.1791], ["C", 0.5, 0.5, 0.1791], ["C", 0.6667, 0.8333, 0.1791], ["C", 0.5, 1.0, 0.1791], ["C", 0.6667, 0.3333, 0.1791], ["C", 0.8333, 0.6667, 0.1791], ["C", 0.8333, 0.1667, 0.1791], ["Si", 1.0, 0.5, 0.2206], ["Si", 0.1667, 0.8333, 0.2206], ["Si", 0.0, 0.0, 0.2206], ["Si", 0.1667, 0.3333, 0.2206], ["Si", 0.3333, 0.6667, 0.2206], ["Si", 0.3333, 0.1667, 0.2206], ["Si", 0.5, 0.5, 0.2206], ["Si", 0.6667, 0.8333, 0.2206], ["Si", 0.5, 1.0, 0.2206], ["Si", 0.6667, 0.3333, 0.2206], ["Si", 0.8333, 0.6667, 0.2206], ["Si", 0.8333, 0.1667, 0.2206], ["C", 0.1667, 0.6667, 0.2344], ["C", 0.3333, 0.0, 0.2344], ["C", 0.1667, 0.1667, 0.2344], ["C", 0.3333, 0.5, 0.2344], ["C", 0.5, 0.8333, 0.2344], ["C", 0.5, 0.3333, 0.2344], ["C", 0.6667, 0.6667, 0.2344], ["C", 0.8333, 0.0, 0.2344], ["C", 0.6667, 0.1667, 0.2344], ["C", 0.8333, 0.5, 0.2344], ["C", 0.0, 0.8333, 0.2344], ["C", 0.0, 0.3333, 0.2344], ["H", 0.1667, 0.6667, 0.2579], ["H", 0.3333, 0.0, 0.2579], ["H", 0.1667, 0.1667, 0.2579], ["H", 0.3333, 0.5, 0.2579], ["H", 0.5, 0.8333, 0.2579], ["H", 0.5, 0.3333, 0.2579], ["H", 0.6667, 0.6667, 0.2579], ["H", 0.8333, 0.0, 0.2579], ["H", 0.6667, 0.1667, 0.2579], ["H", 0.8333, 0.5, 0.2579], ["H", 0.0, 0.8333, 0.2579], ["H", 0.0, 0.3333, 0.2579], ["O", 0.2314, 0.7724, 0.9035], ["O", 0.0069, 0.5377, 0.6362], ["Sn", 0.3342, 0.8215, 0.9426], ["O", 0.7123, 0.2636, 0.9089], ["O", 0.4745, 0.6814, 0.6912], ["Sn", 0.9866, 0.5383, 0.7808], ["Ga", 0.1227, 0.692, 0.7143], ["O", 0.8984, 0.9342, 0.8525], ["O", 0.1618, 0.5735, 0.6889], ["O", 0.1496, 0.7467, 0.7844], ["Sn", 0.0078, 0.6704, 0.8943], ["O", 0.974, 0.5453, 0.7367], ["O", 0.8289, 0.0887, 0.8986], ["O", 0.6632, 0.6332, 0.844], ["Sn", 0.508, 0.2691, 0.769], ["Sn", 0.186, 0.4175, 0.8271], ["Ga", 0.2374, 0.8976, 0.7559], ["Ga", 0.2431, 0.2618, 0.7251], ["O", 0.8215, 0.1488, 0.9619], ["O", 0.0098, 0.0227, 0.6368], ["O", 0.3233, 0.6668, 0.6353], ["O", 0.6533, 0.8226, 0.9648], ["O", 0.7201, 0.8143, 0.7992], ["O", 0.3225, 0.0723, 0.7758], ["O", 0.2332, 0.8452, 0.8438], ["O", 0.5913, 0.3863, 0.8664], ["Ga", 0.9213, 0.9604, 0.8928], ["O", 0.0849, 0.8475, 0.7302], ["Sn", 0.1999, 0.1687, 0.9427], ["O", 0.235, 0.3183, 0.6876], ["O", 0.3044, 0.7915, 0.7352], ["O", 0.0015, 0.699, 0.6825], ["Sn", 0.9416, 0.1628, 0.767], ["O", 0.5941, 0.9564, 0.7343], ["Ga", 0.584, 0.3315, 0.7032], ["O", 0.8164, 0.6669, 0.6367], ["O", 0.6187, 0.9288, 0.8499], ["O", 0.4944, 0.0293, 0.6351], ["O", 0.6688, 0.8326, 0.6365], ["O", 0.3182, 0.5698, 0.7973], ["O", 0.7884, 0.3477, 0.689], ["Ga", 0.1815, 0.1205, 0.7927], ["O", 0.3332, 0.6637, 0.9644], ["Sn", 0.6114, 0.8779, 0.7723], ["Ga", 0.5272, 0.5246, 0.8707], ["Ga", 0.6604, 0.1517, 0.6606], ["O", 0.5981, 0.2616, 0.8079], ["O", 0.0738, 0.298, 0.8628], ["O", 0.0321, 0.9195, 0.798], ["O", 0.8971, 0.1921, 0.7231], ["Sn", 0.7028, 0.9849, 0.9347], ["O", 0.8248, 0.9546, 0.7508], ["O", 0.5204, 0.5101, 0.9644], ["Sn", 0.2822, 0.7323, 0.8142], ["Sn", 0.64, 0.6848, 0.6661], ["O", 0.7908, 0.294, 0.8457], ["O", 0.5224, 0.5769, 0.9071], ["O", 0.8196, 0.8542, 0.6932], ["Ga", 0.1931, 0.6961, 0.6556], ["O", 0.5058, 0.9889, 0.9642], ["O", 0.4979, 0.0771, 0.8637], ["O", 0.8139, 0.5765, 0.9157], ["O", 0.092, 0.2364, 0.802], ["Ga", 0.7693, 0.9959, 0.7109], ["Sn", 0.2283, 0.2198, 0.8719], ["Ga", 0.5418, 0.2286, 0.8906], ["Sn", 0.0562, 0.8768, 0.8403], ["O", 0.18, 0.8385, 0.9637], ["O", 0.079, 0.527, 0.8198], ["O", 0.6739, 0.345, 0.9638], ["O", 0.6876, 0.3477, 0.6363], ["O", 0.4285, 0.2922, 0.7289], ["O", 0.1671, 0.331, 0.6351], ["O", 0.3622, 0.2107, 0.9031], ["Sn", 0.409, 0.8608, 0.873], ["O", 0.2715, 0.4484, 0.7359], ["O", 0.314, 0.8597, 0.6813], ["O", 0.9202, 0.3375, 0.7692], ["O", 0.349, 0.1613, 0.9655], ["O", 0.508, 0.5226, 0.6377], ["O", 0.5564, 0.6837, 0.7548], ["Ga", 0.8229, 0.4235, 0.937], ["O", 0.7489, 0.0797, 0.7929], ["O", 0.5079, 0.1651, 0.6817], ["O", 0.2055, 0.0999, 0.8375], ["O", 0.1171, 0.1407, 0.7529], ["Ga", 0.7109, 0.8257, 0.8381], ["O", 0.5061, 0.89, 0.9133], ["Sn", 0.8363, 0.7665, 0.7664], ["O", 0.6427, 0.9923, 0.6823], ["Ga", 0.2925, 0.513, 0.696], ["O", 0.8338, 0.6875, 0.9659], ["O", 0.672, 0.5237, 0.6867], ["O", 0.3498, 0.6774, 0.8514], ["Ga", 0.1657, 0.1814, 0.6559], ["O", 0.0229, 0.0133, 0.9634], ["O", 0.09, 0.1351, 0.9056], ["Ga", 0.334, 0.0265, 0.662], ["Sn", 0.7426, 0.4684, 0.8353], ["O", 0.6685, 0.3159, 0.7402], ["O", 0.048, 0.8754, 0.8873], ["O", 0.9321, 0.6445, 0.8522], ["Ga", 0.4633, 0.8603, 0.7031], ["O", 0.9867, 0.4737, 0.9026], ["O", 0.1842, 0.3253, 0.9627], ["O", 0.1834, 0.8486, 0.635], ["O", 0.1741, 0.0435, 0.6832], ["Ga", 0.0079, 0.8752, 0.6938], ["Sn", 0.8365, 0.5187, 0.6622], ["Ga", 0.8531, 0.3425, 0.7277], ["O", 0.4013, 0.3623, 0.7856], ["Ga", 0.4012, 0.5191, 0.7667], ["O", 0.3202, 0.1635, 0.6357], ["Sn", 0.6282, 0.0999, 0.8251], ["Sn", 0.8898, 0.2834, 0.8824], ["O", 0.7749, 0.8485, 0.9175], ["Sn", 0.6781, 0.6468, 0.9369], ["O", 0.3463, 0.4099, 0.8521], ["O", 0.9811, 0.4958, 0.9625], ["O", 0.8166, 0.5462, 0.7961], ["O", 0.4679, 0.9079, 0.799], ["O", 0.8161, 0.1787, 0.6373]]}, "structure_after_r2scan": {"lattice_angstrom": [[9.228, 5.328, 0.0], [-9.228, 5.328, 0.0], [0.0, 0.0, 45.652]], "sites_fractional": [["Si", 0.0017, 0.5052, 0.6003], ["Si", 0.1688, 0.8372, 0.5999], ["Si", 0.001, 0.0054, 0.602], ["Si", 0.1676, 0.3347, 0.601], ["Si", 0.3338, 0.6675, 0.6004], ["Si", 0.3323, 0.1674, 0.6002], ["Si", 0.5009, 0.5046, 0.6024], ["Si", 0.6673, 0.834, 0.6018], ["Si", 0.4993, 0.0037, 0.6001], ["Si", 0.6694, 0.3358, 0.6008], ["Si", 0.8305, 0.6687, 0.601], ["Si", 0.831, 0.1689, 0.6025], ["C", 0.1664, 0.6686, 0.5858], ["C", 0.3324, 0.0017, 0.5856], ["C", 0.1662, 0.1671, 0.5859], ["C", 0.3333, 0.5001, 0.5866], ["C", 0.5003, 0.8351, 0.5871], ["C", 0.4999, 0.3348, 0.5878], ["C", 0.6655, 0.6672, 0.5864], ["C", 0.8317, 0.0014, 0.5875], ["C", 0.6654, 0.168, 0.586], ["C", 0.8333, 0.5027, 0.5866], ["C", 0.9981, 0.8343, 0.5876], ["C", 0.9983, 0.335, 0.5876], ["Si", 0.167, 0.6672, 0.5451], ["Si", 0.3336, 0.0008, 0.545], ["Si", 0.1669, 0.1671, 0.5453], ["Si", 0.3341, 0.5003, 0.5456], ["Si", 0.5009, 0.8341, 0.5457], ["Si", 0.5003, 0.3342, 0.5459], ["Si", 0.6667, 0.6671, 0.5455], ["Si", 0.8335, 0.0008, 0.546], ["Si", 0.6673, 0.1673, 0.5453], ["Si", 0.8337, 0.5009, 0.5454], ["Si", 0.9998, 0.834, 0.5458], ["Si", 1.0, 0.3338, 0.5459], ["C", 0.1667, 0.5, 0.5315], ["C", 0.3333, 0.8333, 0.5315], ["C", 0.1667, 1.0, 0.5315], ["C", 0.3333, 0.3333, 0.5315], ["C", 0.5, 0.6667, 0.5315], ["C", 0.5, 0.1667, 0.5315], ["C", 0.6667, 0.5, 0.5315], ["C", 0.8333, 0.8333, 0.5315], ["C", 0.6667, 1.0, 0.5315], ["C", 0.8333, 0.3333, 0.5315], ["C", 0.0, 0.6667, 0.5315], ["C", 0.0, 0.1667, 0.5315], ["Si", 0.1667, 0.5, 0.49], ["Si", 0.3333, 0.8333, 0.49], ["Si", 0.1667, 1.0, 0.49], ["Si", 0.3333, 0.3333, 0.49], ["Si", 0.5, 0.6667, 0.49], ["Si", 0.5, 0.1667, 0.49], ["Si", 0.6667, 0.5, 0.49], ["Si", 0.8333, 0.8333, 0.49], ["Si", 0.6667, 1.0, 0.49], ["Si", 0.8333, 0.3333, 0.49], ["Si", 0.0, 0.6667, 0.49], ["Si", 0.0, 0.1667, 0.49], ["C", 0.1667, 0.6667, 0.4762], ["C", 0.3333, 0.0, 0.4762], ["C", 0.1667, 0.1667, 0.4762], ["C", 0.3333, 0.5, 0.4762], ["C", 0.5, 0.8333, 0.4762], ["C", 0.5, 0.3333, 0.4762], ["C", 0.6667, 0.6667, 0.4762], ["C", 0.8333, 0.0, 0.4762], ["C", 0.6667, 0.1667, 0.4762], ["C", 0.8333, 0.5, 0.4762], ["C", 0.0, 0.8333, 0.4762], ["C", 0.0, 0.3333, 0.4762], ["Si", 0.1667, 0.6667, 0.4348], ["Si", 0.3333, 0.0, 0.4348], ["Si", 0.1667, 0.1667, 0.4348], ["Si", 0.3333, 0.5, 0.4348], ["Si", 0.5, 0.8333, 0.4348], ["Si", 0.5, 0.3333, 0.4348], ["Si", 0.6667, 0.6667, 0.4348], ["Si", 0.8333, 0.0, 0.4348], ["Si", 0.6667, 0.1667, 0.4348], ["Si", 0.8333, 0.5, 0.4348], ["Si", 0.0, 0.8333, 0.4348], ["Si", 0.0, 0.3333, 0.4348], ["C", 1.0, 0.5, 0.4212], ["C", 0.1667, 0.8333, 0.4212], ["C", 0.0, 0.0, 0.4212], ["C", 0.1667, 0.3333, 0.4212], ["C", 0.3333, 0.6667, 0.4212], ["C", 0.3333, 0.1667, 0.4212], ["C", 0.5, 0.5, 0.4212], ["C", 0.6667, 0.8333, 0.4212], ["C", 0.5, 1.0, 0.4212], ["C", 0.6667, 0.3333, 0.4212], ["C", 0.8333, 0.6667, 0.4212], ["C", 0.8333, 0.1667, 0.4212], ["Si", 1.0, 0.5, 0.3797], ["Si", 0.1667, 0.8333, 0.3797], ["Si", 0.0, 0.0, 0.3797], ["Si", 0.1667, 0.3333, 0.3797], ["Si", 0.3333, 0.6667, 0.3797], ["Si", 0.3333, 0.1667, 0.3797], ["Si", 0.5, 0.5, 0.3797], ["Si", 0.6667, 0.8333, 0.3797], ["Si", 0.5, 1.0, 0.3797], ["Si", 0.6667, 0.3333, 0.3797], ["Si", 0.8333, 0.6667, 0.3797], ["Si", 0.8333, 0.1667, 0.3797], ["C", 0.1667, 0.6667, 0.3659], ["C", 0.3333, 0.0, 0.3659], ["C", 0.1667, 0.1667, 0.3659], ["C", 0.3333, 0.5, 0.3659], ["C", 0.5, 0.8333, 0.3659], ["C", 0.5, 0.3333, 0.3659], ["C", 0.6667, 0.6667, 0.3659], ["C", 0.8333, 0.0, 0.3659], ["C", 0.6667, 0.1667, 0.3659], ["C", 0.8333, 0.5, 0.3659], ["C", 0.0, 0.8333, 0.3659], ["C", 0.0, 0.3333, 0.3659], ["H", 0.1667, 0.6667, 0.3424], ["H", 0.3333, 0.0, 0.3424], ["H", 0.1667, 0.1667, 0.3424], ["H", 0.3333, 0.5, 0.3424], ["H", 0.5, 0.8333, 0.3424], ["H", 0.5, 0.3333, 0.3424], ["H", 0.6667, 0.6667, 0.3424], ["H", 0.8333, 0.0, 0.3424], ["H", 0.6667, 0.1667, 0.3424], ["H", 0.8333, 0.5, 0.3424], ["H", 0.0, 0.8333, 0.3424], ["H", 0.0, 0.3333, 0.3424], ["Si", 0.9953, 0.4974, 0.9978], ["Si", 0.1675, 0.8317, 0.9993], ["Si", 0.0009, 0.998, 0.9996], ["Si", 0.1686, 0.3321, 0.9988], ["Si", 0.3323, 0.6624, 0.0001], ["Si", 0.3377, 0.1651, 0.0012], ["Si", 0.5035, 0.4999, 0.9996], ["Si", 0.6636, 0.8287, 0.0009], ["Si", 0.502, 0.9986, 0.0004], ["Si", 0.6678, 0.3348, 0.999], ["Si", 0.8331, 0.6679, 0.0006], ["Si", 0.831, 0.1615, 0.9981], ["C", 0.1638, 0.6625, 0.013], ["C", 0.3343, 0.997, 0.014], ["C", 0.1677, 0.165, 0.0138], ["C", 0.3335, 0.4971, 0.0133], ["C", 0.4982, 0.8304, 0.0144], ["C", 0.501, 0.3322, 0.014], ["C", 0.6658, 0.6653, 0.0149], ["C", 0.8325, 0.9969, 0.0132], ["C", 0.6675, 0.1661, 0.0131], ["C", 0.8325, 0.4996, 0.0139], ["C", 0.0021, 0.8329, 0.0136], ["C", 0.9986, 0.3301, 0.0118], ["Si", 0.1658, 0.6659, 0.0545], ["Si", 0.3338, 0.9995, 0.0551], ["Si", 0.1671, 0.1668, 0.0549], ["Si", 0.3336, 0.4997, 0.0547], ["Si", 0.4997, 0.833, 0.0552], ["Si", 0.5009, 0.3338, 0.055], ["Si", 0.6666, 0.6666, 0.0554], ["Si", 0.8336, 0.9999, 0.0547], ["Si", 0.6673, 0.1671, 0.0546], ["Si", 0.8336, 0.5002, 0.0547], ["Si", 0.001, 0.8336, 0.0549], ["Si", 0.9998, 0.333, 0.054], ["C", 0.1667, 0.5, 0.0688], ["C", 0.3333, 0.8333, 0.0688], ["C", 0.1667, 1.0, 0.0688], ["C", 0.3333, 0.3333, 0.0688], ["C", 0.5, 0.6667, 0.0688], ["C", 0.5, 0.1667, 0.0688], ["C", 0.6667, 0.5, 0.0688], ["C", 0.8333, 0.8333, 0.0688], ["C", 0.6667, 1.0, 0.0688], ["C", 0.8333, 0.3333, 0.0688], ["C", 0.0, 0.6667, 0.0688], ["C", 0.0, 0.1667, 0.0688], ["Si", 0.1667, 0.5, 0.1103], ["Si", 0.3333, 0.8333, 0.1103], ["Si", 0.1667, 1.0, 0.1103], ["Si", 0.3333, 0.3333, 0.1103], ["Si", 0.5, 0.6667, 0.1103], ["Si", 0.5, 0.1667, 0.1103], ["Si", 0.6667, 0.5, 0.1103], ["Si", 0.8333, 0.8333, 0.1103], ["Si", 0.6667, 1.0, 0.1103], ["Si", 0.8333, 0.3333, 0.1103], ["Si", 0.0, 0.6667, 0.1103], ["Si", 0.0, 0.1667, 0.1103], ["C", 0.1667, 0.6667, 0.1241], ["C", 0.3333, 0.0, 0.1241], ["C", 0.1667, 0.1667, 0.1241], ["C", 0.3333, 0.5, 0.1241], ["C", 0.5, 0.8333, 0.1241], ["C", 0.5, 0.3333, 0.1241], ["C", 0.6667, 0.6667, 0.1241], ["C", 0.8333, 0.0, 0.1241], ["C", 0.6667, 0.1667, 0.1241], ["C", 0.8333, 0.5, 0.1241], ["C", 0.0, 0.8333, 0.1241], ["C", 0.0, 0.3333, 0.1241], ["Si", 0.1667, 0.6667, 0.1655], ["Si", 0.3333, 0.0, 0.1655], ["Si", 0.1667, 0.1667, 0.1655], ["Si", 0.3333, 0.5, 0.1655], ["Si", 0.5, 0.8333, 0.1655], ["Si", 0.5, 0.3333, 0.1655], ["Si", 0.6667, 0.6667, 0.1655], ["Si", 0.8333, 0.0, 0.1655], ["Si", 0.6667, 0.1667, 0.1655], ["Si", 0.8333, 0.5, 0.1655], ["Si", 0.0, 0.8333, 0.1655], ["Si", 0.0, 0.3333, 0.1655], ["C", 1.0, 0.5, 0.1791], ["C", 0.1667, 0.8333, 0.1791], ["C", 0.0, 0.0, 0.1791], ["C", 0.1667, 0.3333, 0.1791], ["C", 0.3333, 0.6667, 0.1791], ["C", 0.3333, 0.1667, 0.1791], ["C", 0.5, 0.5, 0.1791], ["C", 0.6667, 0.8333, 0.1791], ["C", 0.5, 1.0, 0.1791], ["C", 0.6667, 0.3333, 0.1791], ["C", 0.8333, 0.6667, 0.1791], ["C", 0.8333, 0.1667, 0.1791], ["Si", 1.0, 0.5, 0.2206], ["Si", 0.1667, 0.8333, 0.2206], ["Si", 0.0, 0.0, 0.2206], ["Si", 0.1667, 0.3333, 0.2206], ["Si", 0.3333, 0.6667, 0.2206], ["Si", 0.3333, 0.1667, 0.2206], ["Si", 0.5, 0.5, 0.2206], ["Si", 0.6667, 0.8333, 0.2206], ["Si", 0.5, 1.0, 0.2206], ["Si", 0.6667, 0.3333, 0.2206], ["Si", 0.8333, 0.6667, 0.2206], ["Si", 0.8333, 0.1667, 0.2206], ["C", 0.1667, 0.6667, 0.2344], ["C", 0.3333, 0.0, 0.2344], ["C", 0.1667, 0.1667, 0.2344], ["C", 0.3333, 0.5, 0.2344], ["C", 0.5, 0.8333, 0.2344], ["C", 0.5, 0.3333, 0.2344], ["C", 0.6667, 0.6667, 0.2344], ["C", 0.8333, 0.0, 0.2344], ["C", 0.6667, 0.1667, 0.2344], ["C", 0.8333, 0.5, 0.2344], ["C", 0.0, 0.8333, 0.2344], ["C", 0.0, 0.3333, 0.2344], ["H", 0.1667, 0.6667, 0.2579], ["H", 0.3333, 0.0, 0.2579], ["H", 0.1667, 0.1667, 0.2579], ["H", 0.3333, 0.5, 0.2579], ["H", 0.5, 0.8333, 0.2579], ["H", 0.5, 0.3333, 0.2579], ["H", 0.6667, 0.6667, 0.2579], ["H", 0.8333, 0.0, 0.2579], ["H", 0.6667, 0.1667, 0.2579], ["H", 0.8333, 0.5, 0.2579], ["H", 0.0, 0.8333, 0.2579], ["H", 0.0, 0.3333, 0.2579], ["O", 0.2339, 0.7602, 0.9041], ["O", 0.0067, 0.5301, 0.6364], ["Sn", 0.3347, 0.8201, 0.9433], ["O", 0.7153, 0.2499, 0.9095], ["O", 0.4741, 0.665, 0.6913], ["Sn", 0.9888, 0.5186, 0.7813], ["Ga", 0.1198, 0.6719, 0.7146], ["O", 0.9061, 0.9222, 0.8538], ["O", 0.1615, 0.557, 0.689], ["O", 0.1551, 0.7248, 0.7844], ["Sn", 0.01, 0.6587, 0.8964], ["O", 0.9739, 0.5254, 0.7372], ["O", 0.8359, 0.0791, 0.9001], ["O", 0.6684, 0.6194, 0.8446], ["Sn", 0.5104, 0.2468, 0.7693], ["Sn", 0.1815, 0.3949, 0.8284], ["Ga", 0.2393, 0.8771, 0.7562], ["Ga", 0.2461, 0.2441, 0.7252], ["O", 0.8189, 0.1466, 0.962], ["O", 0.0092, 0.0157, 0.637], ["O", 0.3227, 0.6598, 0.6353], ["O", 0.6524, 0.818, 0.9649], ["O", 0.7364, 0.8049, 0.8009], ["O", 0.3277, 0.0513, 0.7755], ["O", 0.2393, 0.8311, 0.8438], ["O", 0.5988, 0.3725, 0.8663], ["Ga", 0.9247, 0.9478, 0.8943], ["O", 0.0818, 0.829, 0.7317], ["Sn", 0.1866, 0.1634, 0.9452], ["O", 0.2367, 0.3034, 0.6881], ["O", 0.3034, 0.7723, 0.7346], ["O", 0.0016, 0.6839, 0.6831], ["Sn", 0.9433, 0.1422, 0.7678], ["O", 0.594, 0.9221, 0.735], ["Ga", 0.5872, 0.318, 0.7037], ["O", 0.8148, 0.6571, 0.6373], ["O", 0.6254, 0.9147, 0.8508], ["O", 0.4942, 0.0199, 0.6353], ["O", 0.6679, 0.8233, 0.6369], ["O", 0.3147, 0.5441, 0.7986], ["O", 0.7902, 0.3338, 0.6891], ["Ga", 0.1957, 0.1143, 0.793], ["O", 0.3306, 0.6598, 0.9644], ["Sn", 0.6161, 0.8517, 0.7735], ["Ga", 0.5299, 0.5078, 0.8706], ["Ga", 0.6587, 0.1363, 0.6611], ["O", 0.6022, 0.2414, 0.8076], ["O", 0.0741, 0.2805, 0.8639], ["O", 0.0428, 0.9059, 0.7989], ["O", 0.8941, 0.1698, 0.724], ["Sn", 0.7047, 0.9782, 0.9354], ["O", 0.8316, 0.9328, 0.7517], ["O", 0.5156, 0.5055, 0.9645], ["Sn", 0.2841, 0.7114, 0.8153], ["Sn", 0.6412, 0.6721, 0.6657], ["O", 0.7955, 0.2785, 0.8462], ["O", 0.5222, 0.5597, 0.9067], ["O", 0.8197, 0.8384, 0.6932], ["Ga", 0.1916, 0.6846, 0.656], ["O", 0.5038, 0.9879, 0.9642], ["O", 0.502, 0.0612, 0.8634], ["O", 0.8127, 0.5627, 0.916], ["O", 0.09, 0.2147, 0.8032], ["Ga", 0.7678, 0.9748, 0.7115], ["Sn", 0.2374, 0.2039, 0.8728], ["Ga", 0.5471, 0.2128, 0.8902], ["Sn", 0.0646, 0.8655, 0.8419], ["O", 0.1776, 0.836, 0.9633], ["O", 0.0791, 0.5089, 0.8209], ["O", 0.6686, 0.3402, 0.9637], ["O", 0.6869, 0.3393, 0.6364], ["O", 0.4332, 0.2792, 0.7298], ["O", 0.1667, 0.3221, 0.6357], ["O", 0.3727, 0.196, 0.9021], ["Sn", 0.4124, 0.8462, 0.8737], ["O", 0.2723, 0.4302, 0.7367], ["O", 0.3154, 0.847, 0.6814], ["O", 0.9268, 0.3198, 0.7697], ["O", 0.3425, 0.1589, 0.9652], ["O", 0.5064, 0.513, 0.6377], ["O", 0.5598, 0.6535, 0.7586], ["Ga", 0.8194, 0.4102, 0.9379], ["O", 0.7492, 0.0602, 0.7925], ["O", 0.507, 0.1515, 0.6821], ["O", 0.2132, 0.0856, 0.8381], ["O", 0.1214, 0.1253, 0.7536], ["Ga", 0.7183, 0.8125, 0.8398], ["O", 0.5084, 0.8859, 0.9139], ["Sn", 0.8584, 0.7611, 0.77], ["O", 0.6422, 0.9802, 0.6835], ["Ga", 0.2921, 0.4969, 0.6968], ["O", 0.8325, 0.6828, 0.9657], ["O", 0.6714, 0.5092, 0.6868], ["O", 0.3547, 0.6628, 0.8526], ["Ga", 0.1661, 0.1707, 0.6561], ["O", 0.0098, 0.0064, 0.9637], ["O", 0.0972, 0.1232, 0.9062], ["Ga", 0.3339, 0.0136, 0.6619], ["Sn", 0.7542, 0.4579, 0.8366], ["O", 0.67, 0.2936, 0.7404], ["O", 0.0527, 0.8638, 0.889], ["O", 0.9405, 0.6341, 0.8536], ["Ga", 0.4621, 0.8418, 0.7031], ["O", 0.9903, 0.4622, 0.9029], ["O", 0.1754, 0.3249, 0.9629], ["O", 0.1836, 0.8406, 0.6355], ["O", 0.1728, 0.0288, 0.6839], ["Ga", 0.0086, 0.8598, 0.6949], ["Sn", 0.8351, 0.5053, 0.6622], ["Ga", 0.8548, 0.3233, 0.7278], ["O", 0.3886, 0.3258, 0.7864], ["Ga", 0.397, 0.4919, 0.7683], ["O", 0.3197, 0.1545, 0.6362], ["Sn", 0.6323, 0.0821, 0.8253], ["Sn", 0.894, 0.2714, 0.8834], ["O", 0.7694, 0.8338, 0.9169], ["Sn", 0.6749, 0.6352, 0.9372], ["O", 0.3484, 0.3926, 0.8522], ["O", 0.9797, 0.4912, 0.9624], ["O", 0.8221, 0.5331, 0.7969], ["O", 0.4713, 0.8813, 0.7996], ["O", 0.814, 0.169, 0.6374]]}, "definitions": "The barrier for holes is the channel's valence edge less the insulator's, and that for electrons is the insulator's conduction edge less the channel's. By our own rule, the glass's valence edge passes over one filled level for every 20 anions, which in oxides usually puts it 0.2 to 0.7 eV under the highest, and with nitrogen can put it further. Its conduction edge passes over up to as many empty levels that are spread over fewer than ten atoms.", "run_times": ["r²SCAN and HSE06 on the channel's crystal (8 atoms): 8 s on 16 vCPUs (Intel Xeon).", "melt, quench and vibrations of the glass with PET-MAD, 6 runs (121 atoms): 1,995 to 3,324 s each on 4 vCPUs (AMD EPYC).", "r²SCAN relaxation of the glass in the DFT code, 6 runs (121 atoms): 168 to 764 s each on 16 vCPUs (AMD EPYC, Intel Xeon).", "levels of the glass in the DFT code, once with HSE06 and twice with dielectric-dependent PBE0, 6 runs (121 atoms): 390 to 684 s each on 16 vCPUs (AMD EPYC, Intel Xeon).", "melt and quench of the insulator on the channel with PET-MAD, 10 runs (290 atoms): 951 to 1,818 s each on 16 vCPUs (AMD EPYC, Intel Xeon).", "r²SCAN relaxation of the stack in the DFT code, 10 runs (386 atoms): 301 to 1,641 s each on 16 vCPUs (AMD EPYC, Intel Xeon)."]}